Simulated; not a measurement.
{"formula": "BaNd2CoS5", "space_group": "I4/mcm", "property": "surface energy and band edges", "of": {"face": "(0 0 1)", "terminations": ["half a plane of S, with BaCo at 1.55 Å beneath it as cut", "half a plane of S, with Nd2S at 1.83 Å beneath it as cut"]}, "method": {"name": "r²SCAN on a slab, with HSE06 for the band edges that are marked so", "program": "our DFT code", "known_error": "Magnets with a gap are untested, and on ten faces of other crystals ionisation energies were on average 0.8 eV too low in r²SCAN and 0.4 eV off in HSE06, and up to 1.7 and 1.1 too low."}, "notes": ["The slab was started in the crystal's magnetic order, and no other was tried at the face.", "The band edges are the crystal's own, and leave out the face's states in the gap, which either side may hold.", "The moments are sizes, for each element's outermost atoms, however deep those lie. Each is within a sphere whose radius is about 0.4 of its atom's shortest bond, so a change in that bond at the face changes the value by that alone.", "The cut leaves half of one plane on each side, and a face that ends in a whole plane can have very different values.", "The slab's two sides differ, so its energy and stress are their means, and any pair of numbers is in the order of the terminations.", "The slab's atoms weren't shaken in DFT, so any distortion that orders the orbitals at the face may have been missed. In our tests with a U on six faces whose ions have a choice of orbitals, shaking lowered two surface energies, by 12 and 23%.", "The band edges leave out the 4f levels of Nd, which may really lie in the gap and set the ionisation energy or the affinity.", "The slab is bare and stoichiometric. A learned potential (PET-OMat) chose its cut and starting positions, from which r²SCAN relaxed it, with its middle held. A reconstruction may have been missed.", "The remaining notes are on the crystal's structure and ground state.", "Nd is calculated as trivalent, with its 4f electrons held in the core, so their moment and levels are left out. Its PAW file is pslibrary's, regenerated with an added f projector that was set by agreement with VASP.", "r²SCAN can choose the wrong magnetic order, or give one to a crystal that really has none."], "caution": "Some of these results are doubtful; see the notes after them.", "structure": {"cell": {"a": 7.869, "c": 13.562}, "sites": [["Ba", "4a", 0, 0, 0.25], ["Nd", "8h", 0.163, 0.663, 0], ["Co", "4b", 0, 0.5, 0.25], ["S", "4c", 0, 0, 0], ["S", "16l", 0.1464, 0.6464, 0.3647]], "relaxed_in": "r²SCAN", "starting_structure": "a measured one from the Crystallography Open Database", "slab": {"atoms": 54, "thickness_A": 20.3, "surface_cell": {"a": 7.87, "b": 7.87, "gamma": 90.0}}}, "values": {"mean_surface_energy_J_per_m2": 0.78, "ionisation_energy_eV": [6.06, 6.01], "electron_affinity_eV": [4.98, 4.94], "ionisation_energy_hse06_eV": [6.84, 6.6], "electron_affinity_hse06_eV": [4.57, 4.34], "filled_surface_states_above_valence_top_eV": 0.28, "mean_tensile_surface_stress_averaged_over_directions_N_per_m": 0.1, "outer_atoms_move_out_from_slab_middle_A": [{"S": -0.04}, {"S": -0.18}], "moment_within_spheres_of_topmost_atoms_μB": [{"Co": 2.18}, {"Co": 2.28}], "their_moment_within_spheres_in_the_crystal_μB": [{"Co": 2.26}, {"Co": 2.26}]}, "ground_state": {"method": "r²SCAN", "program": "our DFT code", "energy_above_hull_meV_per_atom": 5, "magnetic_order_without_4f_moments": "antiferromagnetic"}, "notes_on_the_results": {"notes": ["Relaxing moves S atoms by up to 1.0 Å, so the values are of a face that has rearranged, and may no longer end as it was cut.", "The cut breaks 9.7 Ba–S (3.39 Å), 9.7 Nd–S (2.80 to 3.05 Å) and 3.2 Co–S (2.25 Å) bonds per nm², for the two new faces together.", "The remaining notes are on the crystal's structure and ground state.", "Without a U, the gap in r²SCAN of a compound with moments on an open d shell can be several times too narrow."]}, "run_times": {"this_property": ["The learned potential PET-OMat, first guess at the structure, which DFT may not use (18 atoms): 12 s on 4 vCPUs (AMD EPYC).", "The learned potential PET-OMat, screening and relaxations of candidate slabs, 4 runs (at most 96 atoms): from 62 s (1 face) to 4.3 min (12 faces) on 16 vCPUs (AMD EPYC), summing to 8.1 min.", "Our DFT code, r²SCAN relaxation in a fixed cell, 8 runs (spin-polarised, cell with vacuum): from 69 s (36 atoms, 9 k-points, 5 steps) to 13 min (108 atoms, 6 k-points, 6 steps) on 16 vCPUs, summing to 51 min.", "Our DFT code, r²SCAN single point, 15 runs (spin-polarised): from 73 s (36 atoms, 40 k-points) to 14 min (108 atoms, 8 k-points, cell with vacuum) on 16 vCPUs, summing to 70 min.", "Our DFT code, r²SCAN single point, 3 runs (18 atoms, spin-polarised): from 83 s (36 k-points) to 2.2 min (80 k-points) on 4 vCPUs (Intel Xeon), summing to 5.1 min.", "Our DFT code, r²SCAN single point with band energies, 4 runs (spin-polarised, cell with vacuum): from 4.8 min (108 atoms, 3 k-points, bands at 10 k-points) to 29 min (108 atoms, 8 k-points, bands at 17 k-points) on 16 vCPUs, summing to 62 min.", "Our DFT code, r²SCAN single point with band energies (18 atoms, 16 k-points, bands at 1 k-point, spin-polarised): 31 s on 4 vCPUs (Intel Xeon).", "Our DFT code, HSE06 single point with band energies (18 atoms, 16 k-points, bands at 4 k-points, spin-polarised): 6.2 min on 16 vCPUs (Intel Xeon).", "Our DFT code, HSE06 single point (72 atoms, 2 k-points, spin-polarised, cell with vacuum): 3.1 h on 32 vCPUs (Intel Xeon).", "Our DFT code, HSE06 single point (36 atoms, 9 k-points, spin-polarised, cell with vacuum): 4.1 h on 16 vCPUs (Intel Xeon).", "Our DFT code, HSE06 single point, out of memory, 2 runs (72 atoms, spin-polarised, cell with vacuum): 19 s (4 k-points) and 90 s (6 k-points) on 16 vCPUs (Intel Xeon).", "Together these used 219 vCPU-hours.", "These runs were for 4 cuts of its faces together."]}}